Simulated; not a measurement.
{"formula": "YScO3", "space_group": "Ibca", "property": "point defect", "of": {"defect": "Sc vacancy", "site": ["Sc", "8b", 0.25, 0.25, 0.25]}, "method": {"name": "HSE06 supercell at one k-point, with the atoms relaxed from where r²SCAN left them after a search in PBEsol, and corrected for its size, with r²SCAN's changes of energy in a larger supercell of 160 atoms", "program": "VASP 6.6.1, with our DFT code for the band gap and the permittivities, and pydefect 0.10.1 for the correction", "known_error": "This sort of defect wasn't checked systematically, but donors' levels deeper than 0.1 eV were 0.3 eV from measured ones on average, and anion vacancies' 0.5 eV; it binds localised holes less deeply than our study in r²SCAN, by up to 2 eV in the widest gaps; those tests had no larger supercell and no relaxation in the hybrid."}, "notes": ["An element's sites are numbered in the order in which the structure lists them.", "The remaining notes are on the crystal's structure and ground state.", "The gap in r²SCAN is typically 20 to 30% too narrow, by our tests."], "caution": "Some of these results are doubtful; see the notes after them.", "structure": {"cell": {"a": 10.187, "b": 10.213, "c": 10.293}, "sites": [["Y", "8d", 0.25, 0.0322, 0], ["Y", "8e", 0, 0.25, 0.0361], ["Sc", "8b", 0.25, 0.25, 0.25], ["Sc", "8c", 0.4626, 0, 0.25], ["O", "16f", 0.1098, 0.1505, 0.8744], ["O", "16f", 0.1163, 0.1082, 0.1616], ["O", "16f", 0.1577, 0.1224, 0.6182]], "relaxed_in": "r²SCAN", "starting_structure": "an ordered model of a disordered alloy, made by putting other elements into a structure from the Materials Project or the Crystallography Open Database and relaxing it with the learned potential PET-OMat"}, "values": {"stable_charges": null, "transition_levels": null}, "ground_state": {"method": "r²SCAN", "program": "our DFT code", "energy_above_hull_meV_per_atom": 38, "magnetic_order": "none"}, "notes_on_the_results": {"notes": ["Charges from +3 to −3 were calculated, in a supercell of 80 atoms whose images lie 10.2 Å apart. There, at one mean-value k-point, away from Γ, VASP relaxed 106 defect structures with PBEsol, and then, with r²SCAN, the best at each charge that the defect held. A relaxation stops, often at its first step in the second functional, once it is predicted to gain under 4 meV more in the first or 8 meV in the second, and that gain is counted. One that runs out of steps may have up to 50 meV left. The size correction (after Kumagai and Oba) uses a static permittivity of 14.6 to 17.7 by axis. Each of two sites of Sc had its own search through the charges. The numbers here are for the site Sc1, on which the defect costs least in r²SCAN, to within 0.1 eV, in mid-gap.", "VASP then relaxed the perfect cell and eight of the defect's structures in HSE06, on the same lattice. The perfect cell's atoms moved by up to 0.01 Å, which gained 0.01 eV, and the defect's structures were given the same moves beforehand. The valence-band top is the perfect cell's highest level, moved by r²SCAN's step from its k-point to the true top. The gap of 5.64 eV is HSE06's by our DFT code on r²SCAN's structure, plus the 0.02 eV by which relaxing widened it at the cell's k-point.", "With r²SCAN, VASP also relaxed the states that are stable or nearly so in a larger supercell, of 160 atoms whose images lie 14.4 Å apart, and corrected them likewise. That changed their energies by 0.00 eV at +3, −0.07 eV at +2, +0.17 eV at +1, +0.11 eV at 0, −0.01 eV at −1, −0.07 eV at −2 and −0.08 eV at −3. HSE06 wasn't run in that cell, and its energies at those charges are given the same changes.", "Its levels in HSE06 aren't settled, since not every run finished soundly.", "Counting from the valence-band top, the study from r²SCAN's energies, in HSE06's gap of 5.62 eV on r²SCAN's structure, has (+3/+1) at 0.73 eV; (+1/−2) unsettled at 1.02 eV; (−2/−3) at 1.63 eV. That study's energy at a charge of −2 isn't plain r²SCAN's, whose self-interaction tends to spread a carrier. The trapped hole's energy is taken from its orbital, as calculated in the same structure without that carrier.", "These further numbers aren't settled. By HSE06's own states, at +3, +1, 0, −1, −2 and −3, (+3/+1) lies 0.75 eV above the valence-band top, (+1/−1) lies 1.19 eV above the valence-band top, the metastable (−2/−3) lies 1.31 eV above the valence-band top and (−1/−3) lies 1.39 eV above the valence-band top.", "The remaining notes are on the crystal's structure and ground state.", "Another structure of this formula, one from the Materials Project in space group Pnma, lies 23 meV per atom below the crystal."]}, "run_times": {"this_property": ["Our DFT code, r²SCAN single point (40 atoms, 3×3×3 k-mesh): 17 s on 4 vCPUs (AMD EPYC).", "Our DFT code, HSE06 single point with band energies (40 atoms, 16 k-points, bands at 5 k-points): 5.4 min on 16 vCPUs (Intel Xeon).", "Our DFT code, r²SCAN single point with band energies (40 atoms, 32 k-points, bands at 4 k-points): 28 s on 4 vCPUs (Intel Xeon 6975P-C).", "Our DFT code, r²SCAN DFPT Γ-point phonons, permittivity and Born charges with their ground state (40 atoms, 3×3×3 k-mesh, further k-points of its own for the field's response): 7 s on one H100 GPU.", "pydefect, finite-size charge corrections, 148 runs: 2 to 8 s each on 4 vCPUs, summing to 7.0 min.", "Its runs, timed or not, include those on the perfect crystal, and the semilocal search for the defect's structures."]}}